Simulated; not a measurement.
{"formula": "Sr2ZnO3", "space_group": "C2/c", "property": "electronic permittivity and Born charges", "method": {"name": "HSE06 perturbation theory, with the ions held, on the structure from r²SCAN", "program": "dft", "known_error": "In our tests of HSE06 on 19 crystals without moments, the electronic permittivity was typically 2% from the measured one, and at worst 35% too low."}, "notes": ["Those differ slightly, which adds to the error of any difference between the runs, and can by itself fail a check.", "The indices and the reflectance, at normal incidence, hold well below the gap and above the vibrations, and the polarisability is by Clausius and Mossotti's relation. A single permittivity is a mean over directions, and the single index and the reflectance follow from the mean electronic permittivity. The principal indices are listed lowest first, and the birefringence is their spread.", "Tensors have x along a and y in the plane of a and b, and a Born tensor is that of the atom at its site's listed position, with a row for each direction of the field. An element's sites are numbered in the structure's order.", "The structure's stability wasn't tested in HSE06.", "The remaining notes are on the crystal's structure and ground state.", "The gap in r²SCAN is typically 20 to 30% too narrow, by our tests."], "caution": "Some of these results are doubtful; see the notes after them.", "structure": {"cell": {"a": 5.593, "b": 10.889, "c": 11.909, "beta": 93.98}, "sites": [["Sr", "8f", 0.2325, 0.1045, 0.4255], ["Sr", "8f", 0.231, 0.2086, 0.8482], ["Zn", "8f", 0.2214, 0.4952, 0.3384], ["O", "4e", 0, 0.6065, 0.25], ["O", "4e", 0, 0.9872, 0.25], ["O", "8f", 0.1754, 0.3208, 0.3695], ["O", "8f", 0.2224, 0.0998, 0.0282]], "relaxed_in": "r²SCAN", "starting_structure": "a calculated one from the Alexandria database"}, "values": {"electronic_permittivity": 3.5, "refractive_index": 1.87, "principal_refractive_indices": [1.849, 1.87, 1.893], "birefringence": 0.044, "reflectance_below_the_gap": 0.092, "electronic_polarisability_Å3_per_formula_unit": 9.81, "electronic_permittivity_tensor": [[3.42, 0, 0.01], [0, 3.58, 0], [0.01, 0, 3.49]], "born_charges_e": [{"site": "Sr1", "mean": 2.44, "tensor": [[2.34, 0.07, -0.06], [0.04, 2.46, -0.12], [-0.05, -0.11, 2.51]]}, {"site": "Sr2", "mean": 2.46, "tensor": [[2.33, -0.04, 0.09], [-0.07, 2.51, 0], [0.08, 0, 2.55]]}, {"site": "Zn", "mean": 1.83, "tensor": [[1.73, -0.17, -0.03], [-0.06, 1.92, 0.01], [-0.02, -0.05, 1.83]]}, {"site": "O1", "mean": -2.22, "tensor": [[-2.22, 0, -0.34], [0, -2.2, 0], [-0.27, 0, -2.24]]}, {"site": "O2", "mean": -2.2, "tensor": [[-2.53, 0, 0.35], [0, -1.83, 0], [0.29, 0, -2.23]]}, {"site": "O3", "mean": -2.25, "tensor": [[-2.07, -0.18, 0.02], [-0.06, -2.54, 0.11], [-0.02, 0.13, -2.13]]}, {"site": "O4", "mean": -2.27, "tensor": [[-1.96, 0.01, -0.02], [0.04, -2.34, 0.13], [0.01, 0.15, -2.51]]}]}, "ground_state": {"method": "r²SCAN", "program": "dft", "energy_above_hull_meV_per_atom": 10, "magnetic_order": "none"}, "notes_on_the_results": {"notes": ["The field's k-mesh was a little too coarse. So HSE06's response is corrected by two thirds of the change that r²SCAN shows from that mesh to a converged one, since HSE06's electronic permittivity changed by about that share in our tests. Uncorrected, the mean electronic permittivity is 3.48."]}, "run_times": {"this_property": ["HSE06 single point (24 atoms, 12 k-points): 15 s on 16 vCPUs (AMD EPYC).", "HSE06 DFPT permittivity and Born charges with their ground state (24 atoms, 12 k-points): 13 min on 16 vCPUs (AMD EPYC).", "r²SCAN DFPT permittivity and Born charges with their ground state (24 atoms, 12 k-points): 79 s on 16 vCPUs (AMD EPYC).", "r²SCAN DFPT permittivity and Born charges with their ground state (24 atoms, 30 k-points, further k-points of its own for the field's response): 40 s on 16 vCPUs (AMD EPYC).", "Together these used 4.1 vCPU-hours."]}}